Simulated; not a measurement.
{"formula": "Y2CrVO8", "space_group": "F222", "property": "magnetic ground state among collinear orders", "method": {"name": "r²SCAN+U (U = 1 eV on Cr and 1 eV on V)", "program": "dft", "known_error": "On oxides and halides with a U in our tests, it told rightly whether a magnet has a net moment or is an antiferromagnet in 158 of 184, missed measured ordered moments by 0.3 μB on average, and gave an order to 10 of 11 that really have none. Its competing phases and elements may have used one too. Put on one zero, their energies agreed within 0.13 meV per atom in nine of ten, but about one magnetic run in fifty ended in another state."}, "notes": ["The moments are spins alone, and a site's is that within a sphere whose radius is about 0.4 of its atom's shortest bond.", "With a U, an order of the d orbitals can distort a crystal far more than it really does."], "caution": "Some of these results are doubtful; see the notes after them.", "structure": {"cell": {"a": 6.266, "b": 10.028, "c": 10.113}, "sites": [["Y", "4a", 0, 0, 0], ["Y", "4c", 0.25, 0.25, 0.25], ["Cr", "4b", 0, 0, 0.5], ["V", "4d", 0.25, 0.25, 0.75], ["O", "16k", 0.0752, 0.1568, 0.8407], ["O", "16k", 0.1731, 0.0953, 0.4125]], "relaxed_in": "r²SCAN+U (U = 1 eV on Cr and 1 eV on V)", "starting_structure": "a calculated one, made by putting other elements into a structure from the Materials Project or the Crystallography Open Database and relaxing it with the learned potential PET-OMat"}, "values": {"magnetic_order": "ferromagnetic", "kind_of_order_is_decided_in_this_method": false, "net_moment_μB_per_formula_unit": 1.0, "magnetisation_T": 0.073, "site_moments_μB": {"Cr": 0.78}, "list_of_orders": [{"order": "parallel spins", "energy_meV_per_magnetic_atom": 0}, {"order": "spins opposed in none of the Cr–Cr pairs at 5.91 Å, all at 5.95 Å and all at 7.12 Å", "energy_meV_per_magnetic_atom": 0.6}, {"order": "spins opposed in half of the Cr–Cr pairs at 5.91 Å, half at 5.95 Å and none at 7.12 Å", "energy_meV_per_magnetic_atom": 0.8}, {"order": "spins opposed in half of the Cr–Cr pairs at 5.91 Å, half at 5.95 Å and half at 7.12 Å", "energy_meV_per_magnetic_atom": 0.8}, {"order": "spins opposed in all of the Cr–Cr pairs at 5.91 Å, none at 5.95 Å and all at 7.12 Å", "energy_meV_per_magnetic_atom": 1.1}]}, "ground_state": {"method": "r²SCAN+U", "program": "dft", "energy_above_hull_meV_per_atom": 1}, "notes_on_the_results": {"notes": ["By their coarse meshes of k-points, the list's energies can be several meV off.", "The crystal's relaxation began in space group I-4m2 with 12 atoms in the primitive cell, and didn't keep that symmetry.", "The magnetic order is undecided, since the lowest states are too close to rank with confidence. One of them has opposed spins and no net moment, and the values are for another.", "This is the lowest state found from 11 collinear starts. The list's distances and energies, per Cr, are from rougher runs with fewer k-points, on the structure relaxed from parallel spins. With the full k-points, and relaxed only where that promised a gain, the best other state lies 0.6 meV per Cr higher. The gap depends on the order: in r²SCAN+U and on the same k-points, another state, with opposed spins and no net moment, has a gap that is 0.15 eV wider. The list leaves out further states, from +1.4 up.", "The electrons with a U may settle in several states, and this is the lowest that a search found in this cell. The orbitals with a U have less symmetry than the starting structure, and the atoms were free to follow.", "In our tests on oxides of tetravalent or pentavalent Cr, so narrow a gap in r²SCAN with a U was typically a quarter of HSE06's. So it may be several times too narrow, though the only one that we could set against measurement was too wide."]}}